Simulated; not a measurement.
{"property": "core-level binding energies and their shifts (XPS)", "surface": "bare monoclinic HfO₂(001)", "species": "Ta(NMe2)5 (pentakis(dimethylamido)tantalum), after a reaction on the surface. It is split into C8H24N4Ta (bonded to the surface's Hf and O) and C2H6N (bonded to the surface's Hf). Within the adsorbate 1 Ta–N bond opened.", "structure_from": "r²SCAN+rVV10 in our DFT code relaxed it, after a search with a learned potential. That search was for the whole adsorbate and met this product on the way, so other products may lie lower, and the barrier to it wasn't calculated. In that functional it lies at -3.04 eV from the clean slab and the free adsorbate.", "series": ["Core levels of the products of the adsorption of Ta(NMe2)5 on monoclinic HfO₂(001), changing how the surface is ended"], "slab": "The slab was cut from the bulk crystal, with 4 trilayers, of which the lowest is held. Its back is bare and relaxed. Here its cell has 64 O, 32 Hf, Ta, 10 C, 5 N and 30 H in all, on 1.06 nm², which makes 0.95 of the added species per nm². The clean face is metastable, as a rearranged form of a slab of 96 atoms lies about 0.4 eV lower in r²SCAN+rVV10.", "definition": "A binding energy is the energy that takes one electron out of that atom's core shell, with the other electrons relaxed and the nuclei held, as in the main line of an X-ray photoelectron spectrum (XPS). It counts from the clean face's vacuum level, with the substrate's own lines held where they are on the clean face, as spectra are aligned in practice. A measured spectrum counts from the sample's Fermi level, and so lies several eV lower, so it's the distances between the lines here, the substrate's included, that compare with one. A shift is this line less the other, so that a positive one is a higher binding energy. Its initial-state part is the change in the depth of the shell's Kohn–Sham level without a hole, and its final-state part is the rest, which is negative where the hole is better screened. Satellites, multiplets and vibrations are left out.", "method": "Plane-wave PAW DFT in VASP 6.6.1, in r²SCAN, HSE06 and PBEsol, all on that one structure, with a cutoff of 450 eV, real-space projectors, Gaussian smearing of 0.05 eV, the Γ point, and the Coulomb kernel cut off across the vacuum. The PAW files are O, Hf_sv_GW, Ta_pv, C, N_GW and H. Each energy is the difference of two self-consistent total energies, with and without the hole (ΔSCF). The hole is spherical and has no spin, and the rest of the core is frozen. The runs have no spin. The electron leaves the slab. Our own classical correction turns the thin slab, with a hole in every cell, into a thick solid with one hole. It treats the hole as a charge in a layered dielectric (after Komsa and Pasquarello, Phys. Rev. Lett. 110, 095505, 2013), whose permittivity is the slab's own answer to a field in r²SCAN. With a hole the bands' fillings are held, with few or no empty bands, so VASP's warnings of too few bands and of their order are expected. The energy is minimised until a step gains under 3 meV, or for at most 16 steps (twice, if those still gain over 30), in PBEsol from the ground state's orbitals, and then in each other functional from the last one's. That aims at the state which grows out of the ground state, though where the hole pulls an empty level down, electrons can drift into it. Charges are Bader's, from critic2, and count the hole's own. They're only a rough guide to a shift, since a hole makes its atom's basin swell, and the border between two atoms of one element moves easily. So a species' gain of Bader electrons overstates what the hole draws from the slab, most of all where its atom is bonded to the surface. A bond here is a distance within about 0.4 Å of the sum of two covalent radii.", "scale": "The calculation gives only differences, so each functional is made to match one measured line of each element, which no shift depends on: Ta 4f7/2 at 21.6 eV from the Fermi level in tantalum (as given by the X-Ray Data Booklet), with HSE06 made to match r²SCAN on TaCl5 gas instead; N 1s at 405.52 eV in NH3 gas (as given by Jana and Herbert, 2023); C 1s at 290.84 eV in CH4 gas (as given by Wang and Chong, 2025); Hf 4f7/2 at 14.2 eV from the Fermi level in hafnium (as given by the X-Ray Data Booklet), with HSE06 made to match r²SCAN on HfCl4 gas instead; O 1s at 539.9 eV in H2O gas (as given by Ozaki et al., 2016). ", "known_errors": "Our lab check was on OH, water and small molecules on oxides, half of them on TiO₂. r²SCAN missed 14 measured shifts between two lines of one element in one sample by 0.30 eV on average, or 11% of their mean size (HSE06 by 0.31 eV and PBEsol by 0.29 eV), and by 1.1 at most, and had the right sign in 14 of the 14 of 0.2 eV or more. It missed 4 distances between lines of unlike elements by 0.34 eV on average, or 0.16% (HSE06 by 0.26 eV and PBEsol by 0.53 eV), and by 0.5 at most. That met our own marks. It had no case like this one, with such a species on this sort of substrate, so these values' errors may be larger. A transition metal's own line in a compound is less sure: r²SCAN missed 6 measured shifts of Ti, Cr, Fe and Co between gases by 0.45 eV on average, or 18% (HSE06 by 0.30 eV). The scale of Ta and Hf is set in a metallic crystal, and carries over to other materials less well. On such scales r²SCAN's binding energies of gases were off from measurements by -0.1 to +0.1 eV for Sn, -1.2 to -0.3 eV for Ti, -1.1 to -0.3 eV for Cr, +0.3 to +0.4 eV for Fe and +0.2 to +0.9 eV for Co (at most 0.3%), and no other element was tested. A distance between such a line and another element's has that error too, and shifts between like compounds should be surer. On the molecules by which we chose the PAW files, r²SCAN's shifts differed on average from those of all-electron PySCF, whose whole core relaxes, by 0.19 eV for Ta (6%; 3 molecules; 0.07 eV in the final-state part alone), 0.04 eV for N (1%; 8 molecules; 0.02 eV in the final-state part alone), 0.05 eV for C (1%; 10 molecules; 0.03 eV in the final-state part alone), 0.04 eV for Hf (2%; 3 molecules; 0.25 eV in the final-state part alone) and 0.03 eV for O (2%; 8 molecules; 0.05 eV in the final-state part alone). In tests on a few insulators and semiconductors, a line moved by 0.03 eV on average and 0.16 at most with the holes twice as far apart, at the same coverage (21 holes, in PBEsol); by 0.03 eV on average and 0.10 at most with a thicker slab (9 holes, in PBEsol); by 0.01 eV on average and 0.08 at most with a finer k-mesh (15 holes, in PBEsol); by 0.03 eV on average and 0.13 at most with a cutoff of 600 eV and exact projectors (9 holes, in r²SCAN). Between our thin slabs of one compound, the distance of the substrate's own lines from each other varies by up to about 0.4 eV (0.7 in SrTiO₃). No shift of a surface species from a free molecule was checked against measurements, and such a one also has the error of the face's vacuum level. The lines are for this coverage, and include the field of the species in the other cells. In three PBEsol tests outside metals, a quarter of the coverage moved a line by 0.14 to 0.37 eV, or 14 to 27% of the species' change to the vacuum level. A line also depends on its structure: bonds 0.02 Å shorter moved one molecule's Hf 4f by 0.22 eV.", "doubts_on_the_structure": ["Its slab is in a rearranged form, 0.4 eV below that of the clean face whose lines are given here, and its energy counts from that lower one."], "substrate": {"about": "Its own lines are of a hole on one atom near the clean slab's middle, which is only 5 Å under its outermost atoms, moved by their initial-state shifts to the mean of that element's atoms there.", "binding_energy_eV": {"Hf 4f7/2": {"r²SCAN": 22.11, "HSE06": 22.1, "PBEsol": 21.76}, "O 1s": {"r²SCAN": 536.05, "HSE06": 536.04, "PBEsol": 536.18}}, "standard_deviation_of_those_atoms'_levels_in_r²SCAN_eV": {"Hf": 0.02, "O": 0.19}, "electronic_permittivity_in_the_slab's_middle_in_r²SCAN": 4.2, "change_of_the_vacuum_level_from_the_clean_face's_in_r²SCAN_eV": -1.28}, "lines": [{"line": "Ta 4f7/2", "atom": "Ta1", "which_is": "Ta in C10H30N5Ta, bonded to 5 N, and to O of the surface", "atoms_like_it_with_itself": 1, "bond_lengths_ang": {"N": [1.98, 1.99, 2.02, 2.32, 2.7], "surface O": [2.04]}, "height_over_the_clean_face's_outermost_heavy_atom_ang": 2.1, "binding_energy_eV": {"r²SCAN": 30.68, "HSE06": 30.67, "PBEsol": 30.19}, "shifts": [{"from": "free Ta(NMe2)5's Ta bonded to 5 N", "eV": {"r²SCAN": 1.3, "HSE06": 1.33, "PBEsol": 1.3}, "initial-state_part_in_r²SCAN_eV": 2.23, "final-state_part_in_r²SCAN_eV": -0.93}], "in_r²SCAN": {"bader_charge_without_and_with_the_hole_e": [2.6, 2.32], "species'_gain_of_bader_electrons_with_the_hole": 0.27, "correction_for_the_hole's_images_already_included_eV": 3.56}}, {"line": "N 1s", "atom": "N2", "which_is": "N in C10H30N5Ta, bonded to 2 C and Ta, and to Hf of the surface", "atoms_like_it_with_itself": 1, "bond_lengths_ang": {"C": [1.48, 1.48], "Ta": [2.7], "surface Hf": [2.25]}, "height_over_the_clean_face's_outermost_heavy_atom_ang": 1.4, "binding_energy_eV": {"r²SCAN": 402.89, "HSE06": 402.97, "PBEsol": 403.1}, "shifts": [{"from": "free Ta(NMe2)5's N bonded to 2 C and Ta (the mean of 5 such atoms, at 402.88 eV in r²SCAN, which lie from 402.74 to 403.32)", "eV": {"r²SCAN": 0.01, "HSE06": 0.03, "PBEsol": 0.05}, "initial-state_part_in_r²SCAN_eV": 1.09, "final-state_part_in_r²SCAN_eV": -1.08}], "in_r²SCAN": {"bader_charge_without_and_with_the_hole_e": [-1.25, -1.18], "species'_gain_of_bader_electrons_with_the_hole": 0.23, "correction_for_the_hole's_images_already_included_eV": 3.43}}, {"line": "N 1s", "atom": "N3", "which_is": "N in C10H30N5Ta, bonded to 2 C and Ta, and to Hf of the surface", "atoms_like_it_with_itself": 1, "bond_lengths_ang": {"C": [1.47, 1.47], "Ta": [2.32], "surface Hf": [2.16]}, "height_over_the_clean_face's_outermost_heavy_atom_ang": 1.3, "binding_energy_eV": {"r²SCAN": 403.55, "HSE06": 403.65, "PBEsol": 403.71}, "shifts": [{"from": "free Ta(NMe2)5's N bonded to 2 C and Ta (the mean of 5 such atoms, at 402.88 eV in r²SCAN, which lie from 402.74 to 403.32)", "eV": {"r²SCAN": 0.67, "HSE06": 0.71, "PBEsol": 0.66}, "initial-state_part_in_r²SCAN_eV": 1.61, "final-state_part_in_r²SCAN_eV": -0.94}], "in_r²SCAN": {"bader_charge_without_and_with_the_hole_e": [-1.31, -1.22], "species'_gain_of_bader_electrons_with_the_hole": 0.22, "correction_for_the_hole's_images_already_included_eV": 3.39}}, {"line": "C 1s", "atom": "C4", "which_is": "C in C10H30N5Ta, bonded to 3 H and N", "atoms_like_it_with_itself": 10, "bond_lengths_ang": {"H": [1.09, 1.09, 1.1], "N": [1.45]}, "height_over_the_clean_face's_outermost_heavy_atom_ang": 1.5, "binding_energy_eV": {"r²SCAN": 290.59, "HSE06": 290.6, "PBEsol": 290.55}, "shifts": [{"from": "free Ta(NMe2)5's C bonded to 3 H and N", "eV": {"r²SCAN": -0.08, "HSE06": -0.08, "PBEsol": -0.09}, "initial-state_part_in_r²SCAN_eV": 1.19, "final-state_part_in_r²SCAN_eV": -1.27}], "in_r²SCAN": {"bader_charge_without_and_with_the_hole_e": [0.41, -0.78], "species'_gain_of_bader_electrons_with_the_hole": 0.11, "range_of_the_like_atoms'_initial-state_shifts_from_this_one_eV": [-0.82, 0.43], "correction_for_the_hole's_images_already_included_eV": 3.43}}, {"line": "N 1s", "atom": "N5", "which_is": "N in C10H30N5Ta, bonded to 2 C and Ta", "atoms_like_it_with_itself": 3, "bond_lengths_ang": {"C": [1.45, 1.45], "Ta": [1.99]}, "height_over_the_clean_face's_outermost_heavy_atom_ang": 2.5, "binding_energy_eV": {"r²SCAN": 403.37, "HSE06": 403.42, "PBEsol": 403.57}, "shifts": [{"from": "free Ta(NMe2)5's N bonded to 2 C and Ta (the mean of 5 such atoms, at 402.88 eV in r²SCAN, which lie from 402.74 to 403.32)", "eV": {"r²SCAN": 0.49, "HSE06": 0.48, "PBEsol": 0.52}, "initial-state_part_in_r²SCAN_eV": 1.55, "final-state_part_in_r²SCAN_eV": -1.06}], "in_r²SCAN": {"bader_charge_without_and_with_the_hole_e": [-1.23, -1.19], "species'_gain_of_bader_electrons_with_the_hole": 0.18, "range_of_the_like_atoms'_initial-state_shifts_from_this_one_eV": [-0.14, 0.34], "correction_for_the_hole's_images_already_included_eV": 3.53}}, {"line": "Hf 4f7/2", "atom": "Hf6", "which_is": "surface Hf bonded to 5 O, and to N of the species", "atoms_like_it_with_itself": 2, "bond_lengths_ang": {"O": [1.93, 1.99, 2.14, 2.34, 2.37], "species N": [2.25]}, "height_over_the_clean_face's_outermost_heavy_atom_ang": -0.6, "binding_energy_eV": {"r²SCAN": 21.61, "HSE06": 21.61, "PBEsol": 21.31}, "shifts": [{"from": "the substrate's own line", "eV": {"r²SCAN": -0.5, "HSE06": -0.49, "PBEsol": -0.44}, "initial-state_part_in_r²SCAN_eV": -0.5, "final-state_part_in_r²SCAN_eV": 0.0}], "in_r²SCAN": {"bader_charge_without_and_with_the_hole_e": [2.57, 2.67], "range_of_the_like_atoms'_initial-state_shifts_from_this_one_eV": [0.0, 0.3], "correction_for_the_hole's_images_already_included_eV": 3.27}}, {"line": "O 1s", "atom": "O7", "which_is": "surface O bonded to 2 Hf, and to Ta of the species", "atoms_like_it_with_itself": 1, "bond_lengths_ang": {"Hf": [2.05, 2.26], "species Ta": [2.04]}, "height_over_the_clean_face's_outermost_heavy_atom_ang": 0.1, "binding_energy_eV": {"r²SCAN": 536.06, "HSE06": 536.06, "PBEsol": 536.16}, "shifts": [{"from": "the substrate's own line", "eV": {"r²SCAN": 0.01, "HSE06": 0.02, "PBEsol": -0.03}, "initial-state_part_in_r²SCAN_eV": 0.13, "final-state_part_in_r²SCAN_eV": -0.12}], "in_r²SCAN": {"bader_charge_without_and_with_the_hole_e": [-1.31, -0.8], "correction_for_the_hole's_images_already_included_eV": 3.33}}, {"line": "O 1s", "atom": "O8", "which_is": "surface O bonded to 2 Hf", "atoms_like_it_with_itself": 1, "bond_lengths_ang": {"Hf": [1.95, 1.99]}, "height_over_the_clean_face's_outermost_heavy_atom_ang": 0.0, "binding_energy_eV": {"r²SCAN": 534.91, "HSE06": 534.87, "PBEsol": 535.09}, "shifts": [{"from": "the substrate's own line", "eV": {"r²SCAN": -1.14, "HSE06": -1.18, "PBEsol": -1.09}, "initial-state_part_in_r²SCAN_eV": -1.1, "final-state_part_in_r²SCAN_eV": -0.04}], "in_r²SCAN": {"bader_charge_without_and_with_the_hole_e": [-1.24, -0.75], "correction_for_the_hole's_images_already_included_eV": 3.25}}], "agreement_of_the_functionals": {"shifts_whose_sign_they_agree_on": 5, "shifts_whose_sign_they_disagree_on": 0, "other_shifts_within_0.1_eV_of_zero_in_one_or_more": 3, "their_mean_span": "0.05 eV, or 9% of the shifts' mean size"}, "clean_face's_top_atoms'_binding_energies_in_r²SCAN_eV": ["O bonded to 2 Hf, 0.3 Å deep: 535.15", "Hf bonded to 5 O, 0.9 Å deep: 22.14", "Hf bonded to 6 O, 1.1 Å deep: 21.97", "O bonded to 3 Hf, 1.7 Å deep: 536.33", "O bonded to 4 Hf, 2.0 Å deep: 536.36", "O bonded to 4 Hf, 2.6 Å deep: 536.13"], "structure": {"about": "In Å, with z along the outward normal. The atoms with lines are numbered, and the rest of the species and the slab's nearest atoms follow.", "cell_ang": [[10.179, 0.0, 0.0], [0.0, 10.368, 0.0], [0.0, 0.0, 26.0]], "atoms": ["Ta1 0.00 0.00 0.00", "N2 -2.37 1.11 -0.69", "N3 2.09 0.58 -0.82", "C4 -2.07 -2.13 -0.65", "N5 -1.29 -1.47 0.38", "Hf6 -3.46 1.04 -2.66", "O7 0.00 -0.38 -2.00", "O8 -4.69 -0.41 -2.07", "C 1.32 -2.55 1.14", "N 1.15 -1.11 1.25", "C 2.11 -0.60 2.21", "H 1.12 -3.04 2.10", "H 0.68 -2.98 0.37", "H 2.36 -2.79 0.88", "H 2.01 0.47 2.35", "H 3.14 -0.81 1.91", "H 1.96 -1.09 3.19", "C -1.55 -2.13 1.64", "H -1.60 -3.08 -0.93", "H -2.18 -1.50 -1.53", "H -3.08 -2.37 -0.31", "H -0.88 -1.79 2.42", "H -1.44 -3.22 1.55", "H -2.59 -1.94 1.96", "C -0.47 1.25 2.69", "N 0.02 1.46 1.34", "C 0.48 2.83 1.19", "H -0.75 0.21 2.86", "H -1.35 1.87 2.88", "H 0.30 1.52 3.43", "H -0.28 3.54 1.55", "H 0.70 3.07 0.15", "H 1.38 2.99 1.80", "C 2.77 -0.69 -1.11", "C 3.02 1.56 -0.24", "H 2.11 -1.55 -1.05", "H 3.64 -0.85 -0.46", "H 3.20 -0.69 -2.13", "H 4.00 1.49 -0.72", "H 2.64 2.57 -0.39", "H 3.17 1.40 0.83", "C -2.19 2.53 -0.31", "C -3.32 0.60 0.33", "H -1.33 2.97 -0.78", "H -3.07 3.13 -0.55", "H -2.04 2.60 0.77", "H -4.22 1.24 0.35", "H -3.64 -0.41 0.12", "H -2.87 0.64 1.32", "O -4.57 2.49 -2.00", "Hf -4.97 -1.87 -3.33", "Hf 0.02 -1.93 -3.34", "O -2.02 2.25 -3.66", "Hf 1.53 1.05 -2.85", "O 0.51 2.49 -2.02", "O -3.57 -0.58 -4.34", "O -9.26 7.09 -2.14", "O -4.40 1.97 -4.62", "O -4.20 7.02 -2.18", "O -1.56 4.90 -2.28", "O 1.44 -0.59 -4.21", "O -1.70 7.48 -3.73", "O -6.77 7.50 -3.67", "Hf -0.55 3.56 -3.29", "Hf -2.92 6.00 -3.19", "O -6.06 -0.86 -4.96", "O -6.72 4.81 -2.27", "O -7.14 2.19 -3.62", "O -0.95 -0.91 -5.03", "Hf -5.63 3.51 -3.27", "Hf -7.99 6.02 -3.15", "Hf -2.81 3.00 -5.51"]}, "run_times": ["the ground state of a slab in VASP, in PBEsol and then r²SCAN and then HSE06, with its answer to a field (142 atoms): 1,961 s on 16 vCPUs (AMD EPYC).", "a core hole of a slab in VASP, in PBEsol and then r²SCAN and then HSE06, 8 runs (142 atoms): 1,133 to 2,611 s each on 16 vCPUs (AMD EPYC, Intel Xeon)."]}